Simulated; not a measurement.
{"formula": "CaMnOS", "space_group": "P6_3mc", "property": "electric field gradients and quadrupole couplings", "method": {"name": "r²SCAN", "program": "dft", "known_error": "In our tests on 74 crystals, none a known magnet or with a U, 83 quadrupole couplings lay typically 10% from the measured ones, but small ones can be far off, and in four salts with nearly degenerate d orbitals Fe's Mössbauer splittings were mostly 1.6 to 3 times too large."}, "notes": ["The gradients are for atoms at rest. Vzz is the tensor's principal value of largest size. A coupling is the size of eQVzz/h, for the isotope's tabulated quadrupole moment Q (Stone, IAEA, INDC(NDS)-0833, 2021).", "The gradients are those of the magnetic state, whose order, uneven filling of the orbitals or slight distortion can give a site a gradient or an asymmetry that the structure's symmetry forbids. Where it makes a site's atoms differ, the largest is given. An NQR line leaves out the hyperfine field of that order, which would split it.", "The remaining notes are on the crystal's structure and ground state.", "r²SCAN can choose the wrong magnetic order, or give one to a crystal that really has none."], "caution": "The crystal's structure or ground state is in some doubt; see the notes after the results.", "structure": {"cell": {"a": 3.767, "c": 11.571}, "sites": [["Ca", "2b", "1/3", "2/3", 0], ["Mn", "2a", 0, 0, 0.2322], ["O", "2a", 0, 0, 0.0656], ["S", "2b", "1/3", "2/3", 0.3215]], "relaxed_in": "r²SCAN", "starting_structure": "a calculated one from the Open Quantum Materials Database"}, "values": {"sites": {"Ca": {"Vzz_1e21_V_per_m2": 4.03, "asymmetry": 0.01, "isotope": "43Ca", "quadrupole_coupling_size_MHz": 3.97, "highest_NQR_line_MHz": 0.851}, "Mn": {"Vzz_1e21_V_per_m2": -6.97, "asymmetry": 0.12, "Vzz_axis": "along c (towards a neighbouring O)", "isotope": "55Mn", "quadrupole_coupling_size_MHz": 55.6, "highest_NQR_line_MHz": 16.6}, "O": {"Vzz_1e21_V_per_m2": 1.84, "asymmetry": 0.07, "isotope": "17O", "quadrupole_coupling_size_MHz": 1.14, "highest_NQR_line_MHz": 0.341}, "S": {"Vzz_1e21_V_per_m2": -0.35, "asymmetry": 0.48, "isotope": "33S", "quadrupole_coupling_size_MHz": 0.589, "highest_NQR_line_MHz": 0.306}}}, "ground_state": {"method": "r²SCAN", "program": "dft", "energy_above_hull_meV_per_atom": 0, "magnetic_order": "antiferromagnetic"}, "notes_on_the_results": {"notes": ["Among the atoms of Mn, Vzz lies along 4 different directions.", "By Löwdin's projections, Mn's d orbitals hold 5.38 electrons, and dxy + dx²−y² − (dxz + dyz)/2 − dz² is −0.03, with z along the axis of Vzz. These counts move charge from anions to cations, so they compare only between sites with like neighbours, and to about 0.03 electron. A positive imbalance makes Vzz more positive, but uneven p orbitals, which aren't counted, often outweigh it.", "The remaining notes are on the crystal's structure and ground state.", "A non-collinear magnetic order, of which none was calculated, is likely to be lower.", "In its magnetic order, a distortion shifts atoms by up to 0.03 Å, which is averaged out in the structure that is given.", "Without a U, the gap in r²SCAN of a compound with moments on an open d shell can be several times too narrow."]}, "run_times": {"this_property": ["r²SCAN single point with electric field gradients (32 atoms, 144 k-points, spin-polarised): 41 s on 16 vCPUs (AMD EPYC).", "r²SCAN single point (32 atoms, 144 k-points, spin-polarised): 2.0 min on 16 vCPUs (Intel Xeon).", "Together these used 43 vCPU-minutes."]}}